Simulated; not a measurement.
{"formula": "HfPd2Au6", "space_group": "C2/m", "property": "electric field gradients and quadrupole couplings", "method": {"name": "r²SCAN", "program": "our DFT code", "known_error": "These runs use's own PAW data, which differ from the ground state's."}, "notes": ["The gradients are for atoms at rest. Vzz is the tensor's principal value of largest size. A coupling is the size of eQVzz/h, for the isotope's tabulated quadrupole moment Q (Stone, IAEA, INDC(NDS)-0833, 2021). A site's number counts its element's sites in the structure's order.", "Spin–orbit coupling is left out, which can move the gradients at and beside Hf and Au. In our tests it moved some heavy elements' by next to nothing, and Bi's in Bi₂Se₃ by over half."], "caution": "Some of these results are doubtful; see the notes after them.", "values": {"sites": {"Hf": {"Vzz_1e21_V_per_m2": 6.05, "asymmetry": 0.66, "isotope": "177Hf", "quadrupole_coupling_size_MHz": 493, "highest_NQR_line_MHz": 101}, "Pd": {"Vzz_1e21_V_per_m2": -4.31, "asymmetry": 0.07, "isotope": "105Pd", "quadrupole_coupling_size_MHz": 68.8, "highest_NQR_line_MHz": 20.6}, "Au1": {"Vzz_1e21_V_per_m2": 5.83, "asymmetry": 0.43, "Vzz_axis": "along its bonds to Au and Hf", "isotope": "197Au", "quadrupole_coupling_size_MHz": 77.2, "highest_NQR_line_MHz": 39.7}, "Au2": {"Vzz_1e21_V_per_m2": 5.01, "asymmetry": 0.61, "Vzz_axis": "along its bonds to Hf and Pd", "isotope": "197Au", "quadrupole_coupling_size_MHz": 66.3, "highest_NQR_line_MHz": 35.2}, "Au3": {"Vzz_1e21_V_per_m2": -13.4, "asymmetry": 0.45, "Vzz_axis": "at 44° to its shortest bond (to Au)", "isotope": "197Au", "quadrupole_coupling_size_MHz": 177, "highest_NQR_line_MHz": 91.6}}}, "structure": {"cell": {"a": 12.484, "b": 3.978, "c": 6.557, "beta": 108.73}, "sites": [["Hf", "2a", 0, 0, 0], ["Pd", "4i", 0.4495, 0, 0.6793], ["Au", "4i", 0.1087, 0, 0.6696], ["Au", "4i", 0.2205, 0, 0.3366], ["Au", "4i", 0.3356, 0, 0.992]], "relaxed_in": "r²SCAN", "starting_structure": "a calculated one from the Alexandria database"}, "ground_state": {"method": "r²SCAN", "program": "our DFT code", "energy_above_hull_meV_per_atom": 10, "magnetic_order": "none"}, "notes_on_the_results": {"notes": ["By Löwdin's projections in our DFT code, Au1's d orbitals hold 9.72 electrons, and dxy + dx²−y² − (dxz + dyz)/2 − dz² is +0.05, with z along the axis of Vzz; Au2's d orbitals hold 9.71 electrons, and dxy + dx²−y² − (dxz + dyz)/2 − dz² is +0.05, with z along the axis of Vzz; Au3's d orbitals hold 9.67 electrons, and dxy + dx²−y² − (dxz + dyz)/2 − dz² is −0.04, with z along the axis of Vzz. These counts move charge from anions to cations, so they compare only between sites with like neighbours, and to about 0.03 electron. A positive imbalance makes Vzz more positive, but uneven p orbitals, which aren't counted, often outweigh it.", "The gradient at Pd is what is left of large parts that cancel. In our repeats of gradients over 0.3 × 10²¹ V/m² that passed our other checks, our DFT code's and VASP's sizes differed by over a quarter at 3 of 36 sites of Pd.", "The gradient at Au1, Au2 and Au3 is less sure than the known error says. Those of linear gold(I) were 11 to 38% too small, and those of square-planar gold(III) up to 1.9 mm/s off, most of all where the measured one is near zero.", "At Hf and Pd, a coarser mesh of k-points may change the gradient by up to a quarter, or by 0.04 × 10²¹ V/m² where it is small."]}, "run_times": {"this_property": ["Our DFT code, r²SCAN single point with electric field gradients (9 atoms, 3,087 k-points): 83 s on 16 vCPUs (Intel Xeon).", "Our DFT code, r²SCAN single point with electric field gradients on a coarser k-mesh as a check (9 atoms, 1,250 k-points): 40 s on 16 vCPUs (Intel Xeon).", "Our DFT code, r²SCAN single point (9 atoms, 640 k-points): 23 s on 16 vCPUs (AMD EPYC).", "Together these used 39 vCPU-minutes."]}}